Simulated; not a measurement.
{"material": "amorphous Al₈₄La₈Si₈ oxide", "family": "amorphous high-κ oxides", "design": {"base": "Al", "second": "La", "second_percent": 8, "third": "Si", "third_percent": 8, "fourth": null, "fourth_percent": 0, "nitrogen": 0}, "nominal_atomic_percent": {"Al": 33.07, "La": 3.15, "O": 60.63, "Si": 3.15}, "method": "One cell of this glass, which learned potentials quenched from the melt and DFT then relaxed. One cell's values scatter about the glass's. Springs kept the hot anions from pairing. So fast a quench leaves more disorder than a real glass has, and the composition may really crystallise or unmix. VASP then calculated the cells in r²SCAN+rVV10 at one k-point, without spin. A learned potential proposes how the ions follow a strain or a field, and directions in which it slides are pinned. That can leave one cell's modulus a fifth too high. The moduli are Voigt's averages, an upper bound. Neighbours are counted within 1.32 times the cation's usual distance to its three nearest anions, and their means are over the cations. The mean bond length averages each kind of bond's median. The formation energy is from the elements' crystals and molecules, with no correction. The electrons' responses are plain r²SCAN's. The spectrum is of independent electrons on a finer mesh, with the empty bands raised by HSE06's shift. Tauc's line is fitted where α is 30,000 to 200,000 per cm, and no gap is given where it ends well below the cells' lowest transitions. The index is at 633 nm, from ε∞ in a finite field, with that spectrum's dispersion.", "check_against_measurements": {"summary": "Against measurements on dense films and bulk glasses of oxides and oxynitrides, this method's mean error, and its root-mean-square error in a change, were: density 1% low and 5% (45 cases); Young's modulus 18% low and 21% (29 cases); index 1% high and 3% (34 cases); dielectric constant κ 3% low and 37% (76 cases); Tauc gap 13% low and 23% (31 cases, and 1 with no value). Over amorphous materials of all sorts, they were 1% high and 2% for 50 bond lengths, and 1% high and 13% for 53 coordination numbers. No formation energy or thermal conductivity was compared.", "properties": {"density": {"bar": "met", "least_change_taken_as_resolved": "12%"}, "Young's modulus": {"bar": "missed, with an error in a change of 21% (23% among films), against a bar of 11% and 64% for predicting no change", "least_change_taken_as_resolved": "26%"}, "refractive index": {"bar": "missed, with an error in a change of 4.1% among films, against a bar of 3.5% and 19% for predicting no change", "least_change_taken_as_resolved": "7%"}, "dielectric constant κ": {"bar": "missed, with an error in a change of 37% (45% among films), against a bar of 15% and 90% for predicting no change", "least_change_taken_as_resolved": "57%"}, "Tauc gap": {"bar": "missed, with an error in a change of 23%, against a bar of 9% and 39% for predicting no change", "least_change_taken_as_resolved": "26%"}, "mean bond length": {"bar": "missed, with an error in a change of 2.7% among films, against a bar of 2% and 22% for predicting no change", "least_change_taken_as_resolved": "4%"}, "mean coordination number": {"bar": "missed, with an error in a change of 13% (15% among films), against a bar of 10% and 69% for predicting no change", "least_change_taken_as_resolved": "17%"}}}, "atoms_in_the_cell": {"Al": 33, "La": 3, "O": 60, "Si": 3}, "density_g_per_cm3": 3.301, "youngs_modulus_gpa": 131.827, "mean_coordination": 4.667, "mean_bond_length_angstrom": 1.885, "formation_energy_ev_per_atom": -3.236, "bulk_modulus_gpa": 90.076, "shear_modulus_gpa": 52.475, "failures": [], "structure_from_the_learned_potential": {"cubic_cell_side_angstrom": 10.571, "positions_angstrom": {"Al": [[7.172, 7.364, 2.178], [3.369, 8.787, 1.691], [1.915, 8.511, 4.532], [7.854, 1.84, 10.418], [6.776, 3.233, 7.715], [9.368, 4.619, 8.322], [3.908, 3.613, 3.17], [3.31, 1.51, 8.772], [2.742, 5.55, 5.4], [5.416, 0.999, 3.233], [10.362, 8.983, 6.853], [9.702, 7.711, 4.076], [8.206, 7.264, 7.055], [9.691, 8.245, 9.802], [5.291, 10.18, 7.74], [2.125, 2.693, 4.742], [1.849, 4.236, 9.754], [4.502, 6.202, 2.756], [1.499, 3.321, 7.315], [0.036, 2.793, 1.492], [4.547, 1.945, 5.97], [2.595, 1.927, 1.458], [7.445, 2.797, 4.855], [0.379, 9.841, 2.003], [9.967, 1.364, 4.068], [9.566, 4.59, 3.348], [5.368, 6.182, 7.589], [9.234, 1.621, 7.169], [8.002, 9.938, 2.211], [7.913, 10.051, 8.076], [1.524, 0.642, 6.527], [6.816, 3.832, 2.504], [6.496, 4.189, 10.072]], "La": [[0.597, 0.529, 9.851], [2.592, 7.824, 7.829], [5.617, 8.871, 4.968]], "O": [[1.531, 3.279, 0.584], [7.646, 5.823, 1.53], [8.806, 1.808, 5.356], [7.187, 0.419, 0.793], [9.561, 2.091, 0.278], [0.499, 8.727, 3.499], [2.751, 3.21, 8.596], [7.902, 4.274, 3.904], [0.993, 1.053, 1.721], [9.766, 6.754, 0.066], [4.238, 9.044, 6.969], [1.317, 9.479, 6.032], [6.139, 9.879, 9.264], [8.355, 4.763, 9.823], [3.937, 7.031, 1.217], [6.214, 4.798, 8.256], [6.586, 2.293, 3.427], [2.996, 1.231, 10.442], [9.446, 10.417, 6.999], [1.816, 9.226, 1.104], [0.4, 1.9, 7.386], [2.569, 5.82, 9.877], [4.744, 0.606, 4.834], [6.238, 2.749, 6.145], [1.604, 4.165, 5.747], [1.939, 7.113, 5.581], [6.571, 2.564, 9.308], [4.683, 9.72, 0.986], [3.346, 8.676, 3.497], [4.245, 1.945, 2.266], [9.27, 8.072, 5.797], [2.221, 0.195, 8.163], [9.448, 0.148, 2.903], [0.519, 4.306, 8.561], [8.548, 3.272, 7.497], [6.751, 10.108, 6.78], [3.881, 5.871, 6.727], [5.25, 4.597, 2.583], [9.86, 4.558, 1.53], [3.967, 3.219, 4.848], [0.363, 8.589, 8.528], [6.5, 10.171, 3.155], [8.49, 0.959, 8.848], [8.385, 8.399, 8.521], [7.053, 8.559, 0.897], [4.722, 1.272, 7.728], [9.804, 9.496, 0.534], [5.026, 4.95, 0.053], [2.709, 1.948, 6.357], [6.529, 7.111, 6.65], [10.087, 6.07, 3.918], [2.215, 3.056, 2.993], [8.39, 8.272, 3.036], [7.171, 3.265, 0.927], [9.244, 6.009, 7.422], [10.109, 2.901, 3.236], [0.976, 1.251, 4.829], [4.678, 7.052, 9.072], [3.257, 5.492, 3.717], [5.823, 7.19, 3.236]], "Si": [[4.087, 6.194, 10.329], [6.128, 9.782, 0.314], [8.949, 5.505, 0.588]]}}, "structure_relaxed_by_dft": {"cubic_cell_side_angstrom": 10.576, "positions_angstrom": {"Al": [[7.177, 7.368, 2.181], [3.369, 8.786, 1.694], [1.915, 8.528, 4.533], [7.859, 1.844, 10.425], [6.769, 3.233, 7.719], [9.365, 4.611, 8.325], [3.905, 3.619, 3.175], [3.313, 1.517, 8.779], [2.731, 5.564, 5.402], [5.421, 1.003, 3.233], [10.375, 8.988, 6.852], [9.705, 7.718, 4.08], [8.208, 7.27, 7.058], [9.706, 8.242, 9.806], [5.307, 10.197, 7.738], [2.125, 2.694, 4.743], [1.843, 4.245, 9.76], [4.508, 6.202, 2.76], [1.501, 3.323, 7.317], [0.041, 2.796, 1.498], [4.542, 1.943, 5.973], [2.599, 1.923, 1.462], [7.447, 2.799, 4.865], [0.378, 9.845, 2.005], [9.97, 1.364, 4.071], [9.571, 4.592, 3.348], [5.368, 6.192, 7.591], [9.237, 1.621, 7.175], [8.011, 9.945, 2.204], [7.924, 10.056, 8.093], [1.514, 0.647, 6.533], [6.817, 3.829, 2.505], [6.493, 4.183, 10.077]], "La": [[0.594, 0.537, 9.862], [2.601, 7.845, 7.828], [5.642, 8.888, 4.967]], "O": [[1.531, 3.28, 0.584], [7.654, 5.827, 1.532], [8.807, 1.802, 5.361], [7.197, 0.413, 0.786], [9.564, 2.093, 0.288], [0.493, 8.743, 3.509], [2.746, 3.214, 8.604], [7.908, 4.27, 3.904], [0.991, 1.053, 1.725], [9.781, 6.743, 0.05], [4.256, 9.058, 6.967], [1.327, 9.489, 6.032], [6.155, 9.883, 9.259], [8.354, 4.753, 9.827], [3.943, 7.03, 1.22], [6.211, 4.803, 8.259], [6.589, 2.295, 3.435], [2.994, 1.236, 10.447], [9.467, 10.423, 7.015], [1.814, 9.226, 1.113], [0.397, 1.909, 7.391], [2.566, 5.828, 9.881], [4.752, 0.603, 4.836], [6.232, 2.746, 6.148], [1.609, 4.172, 5.751], [1.93, 7.126, 5.581], [6.577, 2.561, 9.31], [4.679, 9.702, 0.96], [3.35, 8.681, 3.502], [4.245, 1.937, 2.269], [9.275, 8.08, 5.801], [2.218, 0.202, 8.168], [9.45, 0.151, 2.903], [0.515, 4.309, 8.564], [8.544, 3.266, 7.5], [6.773, 10.128, 6.783], [3.877, 5.882, 6.726], [5.252, 4.593, 2.586], [9.864, 4.554, 1.533], [3.967, 3.208, 4.848], [0.369, 8.583, 8.527], [6.5, 10.178, 3.139], [8.501, 0.961, 8.858], [8.398, 8.4, 8.527], [7.06, 8.558, 0.895], [4.721, 1.277, 7.729], [9.805, 9.491, 0.538], [5.017, 4.939, 0.048], [2.706, 1.953, 6.366], [6.529, 7.126, 6.652], [10.092, 6.079, 3.912], [2.215, 3.05, 2.994], [8.392, 8.282, 3.042], [7.171, 3.258, 0.929], [9.225, 5.995, 7.414], [10.115, 2.902, 3.24], [0.973, 1.254, 4.834], [4.682, 7.061, 9.078], [3.265, 5.49, 3.725], [5.829, 7.19, 3.243]], "Si": [[4.087, 6.195, 10.334], [6.134, 9.781, 0.307], [8.954, 5.501, 0.586]]}}, "run_times": ["melt and quench on the learned potential PET-MAD-S 1.6 (with VASP's single points, to correct its pressure), 6 runs (99 to 102 atoms): 5,154 to 5,393 s each on 4 vCPUs (AMD EPYC).", "r²SCAN+rVV10 relaxation in VASP, 6 runs (99 to 102 atoms): 224 to 753 s each on 16 vCPUs (AMD EPYC, Intel Xeon).", "r²SCAN response to a field in VASP, 4 runs (99 atoms): 812 to 1,371 s each on 16 vCPUs (AMD EPYC, Intel Xeon).", "r²SCAN+rVV10 force constants in VASP, 4 runs (99 atoms): 388 to 734 s each on 16 vCPUs (AMD EPYC, Intel Xeon).", "r²SCAN+rVV10 elastic constants in VASP, 6 runs (99 to 102 atoms): 629 to 1,100 s each on 16 vCPUs (AMD EPYC, Intel Xeon).", "HSE06 levels in VASP, 4 runs (99 atoms): 94 to 163 s each on 16 vCPUs (AMD EPYC, Intel Xeon).", "r²SCAN optical spectrum in VASP, 4 runs (99 atoms): 333 to 760 s each on 16 vCPUs (AMD EPYC, Intel Xeon)."]}